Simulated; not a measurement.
{"material": "amorphous Si₉₂B₈ oxynitride with 60% N", "nominal_atomic_percent": {"B": 3.19, "N": 36.07, "O": 24.05, "Si": 36.69}, "how_its_cells_were_made": "The learned potential PET-MAD-S 1.6 cooled 6 melts of about 100 atoms (starting temperature 3900 to 4400 K) at 110 to 120 K/ps, with its pressure corrected to DFT's, to 45% of their starting temperature, and then to 300 K in a few ps. VASP, in r²SCAN+rVV10 without spin, then relaxed each glass's atoms and volume at 0 K. Springs kept the hot anions from pairing. So fast a quench leaves more disorder than a real glass has, and the composition may really crystallise or unmix.", "cell": "Number 1 of 6. One cell's values scatter about the glass's.", "atoms_in_the_cell": {"B": 3, "N": 35, "O": 24, "Si": 36}, "structure": {"method": "A learned potential's quench, last relaxed in r²SCAN+rVV10 by our DFT code.", "cubic_cell_side_angstrom": 10.415, "positions_angstrom": {"B": [[6.16, 5.26, 7.88], [10.3, 10.23, 9.64], [4.74, 5.06, 9.22]], "N": [[3.85, 0.26, 3.76], [9.07, 9.44, 9.79], [1.6, 7.61, 6.94], [9.98, 5.93, 6.32], [3.9, 9.36, 6.61], [8.26, 3.45, 4.91], [1.15, 9.81, 10.08], [1.98, 7.19, 1.02], [8.26, 0.67, 5.63], [8.35, 8.19, 7.36], [5.11, 1.31, 1.27], [2.14, 1.62, 6.86], [10.37, 10.03, 6.93], [2.08, 4.67, 6.77], [8.88, 3.86, 9.97], [10.26, 2.56, 6.63], [7.82, 1.42, 0.12], [3.33, 9.76, 0.79], [6.09, 5.64, 9.31], [4.86, 4.55, 7.87], [1.98, 9.66, 4.95], [7.42, 0.19, 8.01], [8.81, 10.08, 2.98], [3.51, 7.66, 9.05], [7.55, 5.87, 1.27], [4.91, 7.07, 1.13], [6.63, 1.56, 3.56], [9.57, 7.54, 2.21], [10.21, 1.21, 9.05], [1.16, 9.37, 2.49], [6.25, 4.52, 3.89], [7.16, 5.55, 6.78], [0.8, 5.87, 3.47], [10.17, 8.2, 4.75], [8.46, 6.03, 4.19]], "O": [[4.3, 2.83, 3.2], [6.73, 7.48, 3.14], [1.6, 1.48, 2.91], [4.29, 4.01, 5.52], [3.45, 0.49, 8.78], [10.34, 5.53, 0.79], [5.64, 9.41, 2.2], [5.04, 1.34, 6.78], [6.02, 9.94, 10.07], [5.69, 2.07, 9.11], [7.19, 7.87, 10.04], [8.93, 6.4, 8.88], [7.46, 2.67, 7.26], [6.3, 3.62, 0.71], [10.27, 2.16, 1.1], [3.69, 5.2, 10.07], [1.55, 3.44, 4.58], [1.72, 3.86, 1.98], [2.31, 1.89, 0.31], [3.4, 5.19, 3.46], [3.98, 6.62, 6.5], [8.28, 3.47, 2.27], [0.72, 5.41, 8.74], [4.27, 8.04, 3.96]], "Si": [[7.79, 4.24, 0.92], [9.33, 2.19, 10.2], [0.83, 8.85, 5.93], [6.36, 6.62, 0.25], [8.46, 8.04, 9.1], [10.05, 6.48, 4.64], [1.05, 5.98, 7.22], [6.36, 1.56, 7.73], [1.47, 3.13, 6.17], [7.89, 0.48, 3.99], [7.3, 3.16, 3.53], [7.44, 4.98, 5.09], [4.99, 10.08, 0.89], [4.96, 1.37, 2.99], [8.62, 2.37, 6.14], [3.61, 0.63, 7.18], [8.08, 6.73, 2.66], [1.38, 2.35, 1.56], [10.0, 8.94, 3.14], [0.57, 6.56, 1.87], [8.59, 9.92, 6.92], [3.45, 6.81, 0.05], [3.69, 9.32, 4.87], [2.1, 0.06, 3.44], [5.26, 7.9, 2.64], [3.32, 7.86, 7.44], [9.89, 5.21, 9.72], [1.88, 4.56, 3.44], [3.76, 5.01, 6.67], [4.59, 4.2, 3.97], [7.56, 10.38, 9.71], [0.5, 1.18, 7.45], [2.56, 0.42, 10.09], [6.19, 2.09, 0.23], [1.85, 8.9, 1.0], [8.57, 6.51, 7.1]]}}, "density": {"method": "The volume that VASP's r²SCAN+rVV10 gave after the learned potential's quench.", "known_error": "It was 4% from the measured density (root mean square) in 45 oxide glasses and dense films.", "g_per_cm3": 2.82}, "thermal_conductivity": {"method": "Calculated by the harmonic theory of Allen and Feldman, in r²SCAN+rVV10 without spin, by our plane-wave PAW DFT code. That relaxed the cell's atoms again at its volume, to 0.003 eV/Å, and found its force constants by perturbation theory, at 500 eV and Γ. They were interpolated to 4×4×4 wavevectors, with the long-ranged forces of the Born charges. A mode's diffusivity sums its couplings to the others by the heat flux, and we gave that sum's delta function a Gaussian's standard deviation of 1.8 meV, which is four spacings of the lower half of the modes. The modes have Bose–Einstein statistics, and the structure is frozen at every temperature. Anharmonicity, the long free paths of sound waves, any electrons' heat and a film's interfaces are left out.", "known_error": "It usually reads low, and it failed its check on films. For about 55 bulk oxide glasses at room temperature, it gave a median 0.8 of the measured value, and 0.65 to 1.1 for eight in ten. About a quarter of those were measured as diffusivities, which we multiplied by our own heat capacities. For 19 oxide and nitride films the median was 0.8 too, but that range was 0.5 to 1.6, and it predicted the changes between one laboratory's films no better than assuming none. In–Zn and In–Ga–Zn oxides read 0.45 to 0.75, and no oxide of Hf or Zr could be checked. Other temperatures are nearly unchecked, and the cold values can be much lower still, as Si₃N₄'s was at 100 K.", "cautions": ["Some of these results are doubtful; see the notes after them."], "at_300_k_w_per_m_k": 1.23, "along_x_y_and_z_at_300_k_w_per_m_k": [1.23, 1.24, 1.22], "by_temperature_w_per_m_k": {"100 K": 0.468, "150 K": 0.742, "200 K": 0.952, "250 K": 1.11, "300 K": 1.23, "400 K": 1.4, "500 K": 1.5, "600 K": 1.57}, "notes_on_the_results": {"cautions": ["In this cell, halving or doubling the Gaussian changes the value at 100 K by 14%."]}}, "dielectric_response": {"method": "Perturbation theory in r²SCAN+rVV10 by our DFT code, on a shifted 2×2×2 mesh, with the ions' part from the harmonic modes at Γ. One soft mode can dominate that part in a cell.", "known_error": "These weren't themselves checked against measurements. In 356 oxide cells both constants were a median 2% above those of a method in VASP, whose static constant erred by about 25% against measured oxides. That one was 1.6 to 1.8 times too high for five of nine films with much La or Zr, and only 0.4 to 0.6 of the four highest measured constants, those of Nb₂O₅, SrTa₂O₆, LaLuO₃ and a bismuth borate.", "electronic_dielectric_constant": 3.35, "static_dielectric_constant": 6.43, "mean_born_charges_e": {"B": 2.01, "N": -2.25, "O": -1.87, "Si": 3.27}}, "run_times": ["r²SCAN+rVV10 relaxation, perturbation theory with a field and Allen–Feldman sums in our DFT code (98 atoms): 369 s on 16 vCPUs (AMD EPYC)."]}